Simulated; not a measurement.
{"formula": "TbInO3", "space_group": "P6_3cm", "property": "relaxed structure and ground state", "method": {"name": "r²SCAN+D3", "program": "our DFT code", "in_general": "The crystal is relaxed with density functional theory in our DFT code, a plane-wave PAW code, using r²SCAN+D3, with spin. That is r²SCAN, a meta-GGA functional, with the D3(BJ) correction for dispersion forces. DFT starts from a learned potential's guess (PET-MAD or PET-OMat) where that lies near the starting structure, and from the starting structure too where the guess goes far. A few collinear magnetic orders are tried wherever a moment survives, and the relaxation keeps the starting symmetry unless such an order lowers it. All this is at 0 K, for perfectly ordered crystals, without zero-point energy, spin–orbit coupling or a Hubbard U. D3 adds an attraction between pairs of atoms, whose strength goes by their elements and their numbers of neighbours. It is used with Becke–Johnson damping and without its three-body term. D4 has one, but its pair terms differ too, since they depend on charges and have other fitted numbers. In the binding between layers, chains or molecules, that difference outweighed the triples in about half of 38 crystals that we compared. For some elements the pairs' strength can change abruptly with the number of neighbours, which put steps of up to 75 meV per atom in the energies of their measured crystals as we scaled the cells. Such steps turned up with Cr, Mn, Fe, Co, Ni, Ge, Mo, Tc, Ru, Pd, In, Sn, W, Re, Tl and Pb, though seldom with some of them.", "caveats": ["Holding 4f in the core leaves false steps in formation energy. Beyond La's own error against measurement, our sesquioxides in plain r²SCAN are bound too weakly by 0.4 eV for each Pr, 0.25 for Nd and 0.1 for Sm, and too strongly by up to 0.1 for Tb to Er and 0.2 for Tm.", "The steps are smaller in alloys. The energy above competing phases mostly cancels these steps. A frozen 4f shell overstates the lanthanides' contraction. In our r²SCAN tests against measured cells, insulators' volumes were typically 2% too large with Pr or Nd and 1 to 2% too small with Dy to Tm, against 0.5% too large with Y, La or Lu.", "Tb's filled 4f level can really lie above the anions' bands, and narrow the gap greatly. Tb₂O₃'s measured optical gap is 3.8 eV (quoted by Gillen et al., arXiv:1208.0503), while in our test HSE06 gave 5.1 with that shell frozen.", "Our PAW files hold the 4f electrons of Tb in the core, as those of a trivalent ion, so its 4f moments and levels are left out unless a method treats that shell by name."]}, "notes": ["Tb is calculated as trivalent, with its 4f electrons held in the core, so their moment and levels are left out. Its PAW file is pslibrary's, regenerated by Quantum ESPRESSO 7.5's atomic code with an added f projector that was set by agreement with VASP.", "Holding 4f in the core leaves false steps in formation energy. Beyond La's own error against measurement, our sesquioxides in plain r²SCAN are bound too weakly by 0.4 eV for each Pr, 0.25 for Nd and 0.1 for Sm, and too strongly by up to 0.1 for Tb to Er and 0.2 for Tm. Gd's and Lu's, with 4f in the valence, are 0.15 and 0.2 too weak on that scale. The steps are smaller in alloys. The energy above competing phases mostly cancels these steps. A frozen 4f shell overstates the lanthanides' contraction. In our r²SCAN tests against measured cells, insulators' volumes were typically 2% too large with Pr or Nd and 1 to 2% too small with Dy to Tm, against 0.5% too large with Y, La or Lu. Tb's filled 4f level can really lie above the anions' bands, and narrow the gap greatly. Tb₂O₃'s measured optical gap is 3.8 eV (quoted by Gillen et al., arXiv:1208.0503), while in our test HSE06 gave 5.1 with that shell frozen.", "The dispersion term of r²SCAN+D3 can change abruptly with an atom's number of neighbours. As we scaled measured crystals' cells, this put steps of up to 5 meV per atom in the energies of some with In. We didn't check this crystal or its elements' references for such a step. One could make its cell and energy wrong."], "values": {"volume_Å3_per_atom": 14.01, "density_g_per_cm3": 7.62, "band_gap_eV": 2.62, "least_direct_gap_eV": 2.81, "magnetic_order_without_4f_moments": "none"}, "structure": {"cell": {"a": 6.294, "c": 12.253}, "sites": [["Tb", "2a", 0, 0, 0], ["Tb", "4b", "1/3", "2/3", 0.0376], ["In", "6c", 0.3335, 0, 0.2713], ["O", "2a", 0, 0, 0.3029], ["O", "4b", "1/3", "2/3", 0.2429], ["O", "6c", 0.3049, 0, 0.1006], ["O", "6c", 0.3631, 0, 0.4403]], "relaxed_in": "r²SCAN+D3", "starting_structure": "a measured one from the Crystallography Open Database", "before_relaxation": {"space_group": "P6_3cm", "cell": {"a": 6.309, "c": 12.307}, "sites": [["Tb", "2a", 0, 0, 0], ["Tb", "4b", "1/3", "2/3", 0.0321], ["In", "6c", 0.334, 0, 0.2688], ["O", "2a", 0, 0, 0.3], ["O", "4b", "1/3", "2/3", 0.246], ["O", "6c", 0.317, 0, 0.1001], ["O", "6c", 0.3654, 0, 0.4367]]}}, "measured": ["Measured at an unlisted temperature: a = 6.309 Å and c = 12.307 Å (Min et al., Crystals, 2023; COD 1568586). The relaxed volume is 0.9% smaller. In the measured cell, the relaxed fractional coordinates put every atom within 0.08 Å of its measured place."], "notes_on_the_results": {"notes": ["Relaxed TbInO₃: space group P6_3cm, 30 atoms in the primitive cell, 14.01 Å³ per atom, 7.62 g/cm³", "Neighbours: Tb1 and Tb2 have 7 O at 2.28 to 2.52 Å. In has 5 O (1 at 2.08, 1 at 2.10 and 3 at 2.13 Å) [InO₅ trigonal bipyramid]. O1 and O2 have 3 In at 2.13 Å and 1 Tb at 2.42 to 2.52 Å. O3 and O4 have 1 In at 2.08 to 2.10 Å and 3 Tb at 2.28 to 2.40 Å. The shortest Tb–In distance is 3.50 Å, In–In 3.63 Å and Tb–Tb 3.63 Å.", "Formation energy: −2.904 eV per atom, from hcp Tb (space group P6_3/mmc; taken without spin, though weak 5d moments would lower it by about 20 meV per atom), fcc In (space group Fm-3m, not its usual form) and O₂ molecules.", "Magnetism: no moments survive from a start with parallel spins. Tb's 4f moment is left out, since its 4f electrons are held in the core.", "Band gap (r²SCAN+D3): 2.62 eV, indirect, from a point near k = (0.38, 0, 0) to Γ. The least direct gap is 2.81 eV, at Γ. Here k is in the reciprocal axes of the conventional cell."]}, "run_times": {"this_calculation": ["The learned potential PET-OMat, first guess at the structure, which DFT may not use (30 atoms): 9 s on 4 vCPUs (AMD EPYC).", "Our DFT code, r²SCAN+D3 single point, 2 runs (30 atoms): 23 s (32 k-points, spin-polarised) and 30 s (108 k-points) on 4 vCPUs (AMD EPYC).", "Our DFT code, r²SCAN+D3 relaxation (30 atoms, 32 k-points, 5 steps): 8 s on 16 vCPUs (AMD EPYC).", "Our DFT code, r²SCAN+D3 single point with band energies (30 atoms, 32 k-points, bands at 40 k-points): 21 s on 16 vCPUs (Intel Xeon).", "Our DFT code, r²SCAN+D3 single point with band energies (30 atoms, 32 k-points, bands at 13 k-points): 20 s on 4 vCPUs (AMD EPYC).", "s-dftd3, D3 dispersion energies at several volumes (30 atoms): 1 s on 4 vCPUs (AMD EPYC).", "Together these used 13 vCPU-minutes."]}}